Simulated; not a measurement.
{"series": "Core levels after a step on α-cristobalite SiO₂(101) with 4.9 single silanols per nm²: first Si(nPr)Cl₃ binds at O–H and loses Cl as HCl; and in this step an H atom takes the grafted group's L, as HL", "what_changes": "which ligand L reacts", "about": "These values are gathered from the members' own records, and the series may have further members that aren't given here. A pair of members is compared in the methods that have both. The methods disagree on it if two put it in opposite orders, each by more than any stated margin, and it's otherwise too close to tell if one is within that margin. Signs are counted likewise. A percentage is null where the mean size is within the margin. Agreement between methods doesn't show that they're right.", "quantities": [{"quantity": "Si 2p3/2 binding energy from the clean face's vacuum level, in eV", "methods_and_checks": ["Plane-wave PAW DFT in VASP 6.6.1, as the difference of total energies with and without a core hole, corrected on a surface for the hole's periodic images. Each functional takes the same structure, which r²SCAN+rVV10 in our DFT code relaxed, mostly from a learned potential's proposal. Each element's binding energies are tied to one measured line, so the functionals' agreement on their size shows little, and it's their changes between members that test them. The runs have a frozen core, and on our test molecules r²SCAN's 2p shifts of Al, Si, P and S were on average 6 to 7% larger than all-electron PySCF's, by up to 0.6 eV, and some metals' were off by as large a share or more. A small shift whose initial- and final-state parts nearly cancel can be off by a larger one. A member with unlike atoms of an element gives the sort that its note names. Unless the quantity names an element, that atom can be of another element from one member to the next, as the one that binds comes first. Outside metals each face has its own zero, its vacuum level, so a change of binding energy between faces includes that of their potentials, and spectra wouldn't show it as it stands. Members can differ in their site and coverage, and their own records have the known errors."], "members": [{"member": "Cl", "note": "2p3/2 of Si in C3H7ClSi, bonded to C and Cl, and to O of the surface; its sort is unchecked against measurements", "r²SCAN": 107.7, "HSE06": 107.79, "PBEsol": 107.58}, {"member": "nPr", "note": "2p3/2 of Si in Cl2Si, bonded to 2 Cl, and to O of the surface; its sort is unchecked against measurements", "r²SCAN": 108.88, "HSE06": 108.99, "PBEsol": 108.66}], "agreement": {"margin": 0.1, "all methods": {"on_each_member's_sign": {"agree": 2, "disagree": 0}, "on_each_pair's_order": {"agree": 1, "disagree": 0}}, "HSE06 against r²SCAN": {"on_each_member's_sign": {"agree": 2, "disagree": 0}, "on_each_pair's_order": {"agree": 1, "disagree": 0}, "mean_difference": 0.1, "mean_absolute_difference_as_percent_of_the_mean_size": 0.1, "mean_absolute_difference_in_changes_between_members_as_percent_of_their_mean_size": 1.7}, "PBEsol against r²SCAN": {"on_each_member's_sign": {"agree": 2, "disagree": 0}, "on_each_pair's_order": {"agree": 1, "disagree": 0}, "mean_difference": -0.17, "mean_absolute_difference_as_percent_of_the_mean_size": 0.2, "mean_absolute_difference_in_changes_between_members_as_percent_of_their_mean_size": 8.5}}}, {"quantity": "Cl 2p3/2 binding energy from the clean face's vacuum level, in eV", "methods_and_checks": ["Plane-wave PAW DFT in VASP 6.6.1, as the difference of total energies with and without a core hole, corrected on a surface for the hole's periodic images. Each functional takes the same structure, which r²SCAN+rVV10 in our DFT code relaxed, mostly from a learned potential's proposal. Each element's binding energies are tied to one measured line, so the functionals' agreement on their size shows little, and it's their changes between members that test them. The runs have a frozen core, and on our test molecules r²SCAN's 2p shifts of Al, Si, P and S were on average 6 to 7% larger than all-electron PySCF's, by up to 0.6 eV, and some metals' were off by as large a share or more. A small shift whose initial- and final-state parts nearly cancel can be off by a larger one. A member with unlike atoms of an element gives the sort that its note names. Unless the quantity names an element, that atom can be of another element from one member to the next, as the one that binds comes first. Outside metals each face has its own zero, its vacuum level, so a change of binding energy between faces includes that of their potentials, and spectra wouldn't show it as it stands. Members can differ in their site and coverage, and their own records have the known errors."], "members": [{"member": "Cl", "note": "2p3/2 of Cl in C3H7ClSi, bonded to Si; its sort is unchecked against measurements", "r²SCAN": 205.44, "HSE06": 205.43, "PBEsol": 205.43}, {"member": "nPr", "note": "2p3/2 of Cl in Cl2Si, bonded to Si; its sort is unchecked against measurements", "r²SCAN": 205.78, "HSE06": 205.78, "PBEsol": 205.75}], "agreement": {"margin": 0.1, "all methods": {"on_each_member's_sign": {"agree": 2, "disagree": 0}, "on_each_pair's_order": {"agree": 1, "disagree": 0}}, "HSE06 against r²SCAN": {"on_each_member's_sign": {"agree": 2, "disagree": 0}, "on_each_pair's_order": {"agree": 1, "disagree": 0}, "mean_difference": -0.005, "mean_absolute_difference_as_percent_of_the_mean_size": 0.0, "mean_absolute_difference_in_changes_between_members_as_percent_of_their_mean_size": 2.9}, "PBEsol against r²SCAN": {"on_each_member's_sign": {"agree": 2, "disagree": 0}, "on_each_pair's_order": {"agree": 1, "disagree": 0}, "mean_difference": -0.02, "mean_absolute_difference_as_percent_of_the_mean_size": 0.0, "mean_absolute_difference_in_changes_between_members_as_percent_of_their_mean_size": 5.9}}}, {"quantity": "shift from the substrate's own line, of a surface atom that the species has changed, in eV", "methods_and_checks": ["Plane-wave PAW DFT in VASP 6.6.1, as the difference of total energies with and without a core hole, corrected on a surface for the hole's periodic images. Each functional takes the same structure, which r²SCAN+rVV10 in our DFT code relaxed, mostly from a learned potential's proposal. Each element's binding energies are tied to one measured line, so the functionals' agreement on their size shows little, and it's their changes between members that test them. The runs have a frozen core, and on our test molecules r²SCAN's 2p shifts of Al, Si, P and S were on average 6 to 7% larger than all-electron PySCF's, by up to 0.6 eV, and some metals' were off by as large a share or more. A small shift whose initial- and final-state parts nearly cancel can be off by a larger one. A member with unlike atoms of an element gives the sort that its note names. Unless the quantity names an element, that atom can be of another element from one member to the next, as the one that binds comes first. Outside metals each face has its own zero, its vacuum level, so a change of binding energy between faces includes that of their potentials, and spectra wouldn't show it as it stands. Members can differ in their site and coverage, and their own records have the known errors."], "members": [{"member": "Cl", "note": "1s of surface O bonded to Si, and to Si of the species; its sort is unchecked against measurements", "r²SCAN": -0.14, "HSE06": -0.16, "PBEsol": -0.12}, {"member": "nPr", "note": "1s of surface O bonded to Si, and to Si of the species; its sort is unchecked against measurements", "r²SCAN": 0.3, "HSE06": 0.28, "PBEsol": 0.31}], "agreement": {"margin": 0.1, "all methods": {"on_each_member's_sign": {"agree": 2, "disagree": 0}, "on_each_pair's_order": {"agree": 1, "disagree": 0}}, "HSE06 against r²SCAN": {"on_each_member's_sign": {"agree": 2, "disagree": 0}, "on_each_pair's_order": {"agree": 1, "disagree": 0}, "mean_difference": -0.02, "mean_absolute_difference_as_percent_of_the_mean_size": 9.1, "mean_absolute_difference_in_changes_between_members_as_percent_of_their_mean_size": 0.0}, "PBEsol against r²SCAN": {"on_each_member's_sign": {"agree": 2, "disagree": 0}, "on_each_pair's_order": {"agree": 1, "disagree": 0}, "mean_difference": 0.015, "mean_absolute_difference_as_percent_of_the_mean_size": 6.8, "mean_absolute_difference_in_changes_between_members_as_percent_of_their_mean_size": 2.3}}}]}